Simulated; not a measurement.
{"formula": "Na3Ac2BiS6", "space_group": "C2/m", "property": "refractive index and optical absorption", "method": {"name": "r²SCAN+rVV10 by independent particles, moved to HSE06's gap, without excitons, local fields, phonons or spin–orbit coupling", "program": "dft", "known_error": "In our tests on 54 crystals with direct gaps over 1.2 eV, it missed the refractive index measured below the gap by 3% on average, while Abbe numbers were about a quarter too high, and absorption near the edge was often only half the measured."}, "notes": ["If p, d or f levels of Bi form a band edge, spin–orbit coupling mixes them, which can brighten a weak or forbidden transition, though not one that parity forbids.", "The onsets share the error of HSE06's gap. In our tests on 56 compounds of Tl, Pb or Bi, HSE06 without spin–orbit coupling missed the measured gap by 0.5 eV on average, and was usually too wide.", "Coordinates of k are in the reciprocal axes of the conventional cell.", "The remaining notes are on the crystal's structure and ground state.", "Without spin–orbit coupling, the gap in r²SCAN+rVV10 of a compound of Pb, Bi or Po can be far wider than the real one, as it is in PbTe and Bi₂Te₃.", "With spin–orbit coupling a gap in r²SCAN+rVV10 is usually too narrow, so it needn't be nearer the real one than the gap without."], "caution": "Some of these results are doubtful; see the notes after them.", "values": {"refractive_index_at_long_wavelengths": 2.38, "electronic_permittivity": 5.67, "refractive_index_at_589_nm": 2.53, "refractive_index_at_589_nm_by_polarisation": {"perpendicular to the ab plane": 2.43, "along a": 2.58, "along b": 2.58}, "birefringence_at_long_wavelengths": 0.12, "birefringence_at_589_nm": 0.147, "abbe_number": 12, "onset_of_direct_absorption_at_1_per_μm_eV": 3.87, "onset_above_band_gap_eV": 0.28, "onset_of_direct_absorption_at_10_per_μm_eV": 3.92, "direct_absorption_at_589_nm_per_μm": 0, "efficiency_of_an_ideal_solar_cell_0.5_μm_thick_by_direct_absorption_percent": 0.1}, "structure": {"cell": {"a": 7.339, "b": 12.72, "c": 7.061, "beta": 110.12}, "sites": [["Na", "2a", 0, 0, 0], ["Na", "4g", 0, 0.3401, 0], ["Bi", "2d", 0, 0.5, 0.5], ["Ac", "4h", 0, 0.1673, 0.5], ["S", "4i", 0.2588, 0, 0.741], ["S", "8j", 0.2418, 0.3398, 0.7457]], "relaxed_in": "r²SCAN+rVV10", "starting_structure": "a calculated one from the Alexandria database"}, "ground_state": {"method": "r²SCAN+rVV10", "program": "dft", "energy_above_hull_meV_per_atom": 5, "magnetic_order": "none"}, "notes_on_the_results": {"notes": ["Every transition is moved up by 0.44 eV, which makes the least direct gap 3.87 eV, as in HSE06. The band gap in HSE06 is 3.59 eV, and without phonons nothing is absorbed between the two.", "The transition across r²SCAN+rVV10's least direct gap, at a point near k = (0, 0.84, 0), is weak: its Kane energy 2|p|²/m is 0.33 eV, as a mean over polarisations. The first transition at that point whose mean Kane energy is 1 eV or more lies 0.09 eV higher. But absorption is strong just above that gap, so the transition across the least direct gap doesn't describe the edge.", "The polarisations' onsets lie close together: their spread, from where one reaches 1 per μm to where all do, is 0.06 eV.", "Up to 11 eV, the mean ε₂, smoothed by 0.1 eV, has peaks of 12 at 5.0 eV and 6.8 at 7.5 eV.", "Spin–orbit coupling, which is left out, narrows the least direct gap by 0.88 eV, and may move the onsets by as much. A solar cell's efficiency could be far from this one."]}, "run_times": {"this_property": ["HSE06 single point with band energies (12 atoms, 3×3×3 k-mesh, bands at 10 k-points): 15 s on 16 vCPUs (AMD EPYC).", "r²SCAN+rVV10 single point with independent-particle optics, 2 runs (12 atoms, 4×4×4 k-mesh): 67 s (1 k-point for the optics, 49 empty bands) and 22 min (81 empty bands, k·p interpolation between the k-points) on 4 vCPUs (Intel Xeon).", "Together these used 98 vCPU-minutes."]}}